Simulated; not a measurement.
{"series": "Exchange of hydroxide, oxide or water for C₆H₈O₇, to give Ge(IV) with 1 × citrate, at a net charge of q", "what_changes": "the net charge q, by protons", "about": "These values are gathered from the members' own records, and the series may have further members that aren't given here. A pair of members is compared in the methods that have both. The methods disagree on it if two put it in opposite orders, each by more than any stated margin, and it's otherwise too close to tell if one is within that margin. Signs are counted likewise. A percentage is null where the mean size is within the margin. Agreement between methods doesn't show that they're right.", "quantities": [{"quantity": "log₁₀ K of exchange, with 12 outer waters", "methods_and_checks": ["Single points in def2-TZVPD and SMD water, with any CCSD(T) in a local approximation (DLPNO) and near its basis limit, on B3LYP-D4's structures and vibrations of the lowest forms that a learned potential proposed, at 25 °C. Any CCSD(T) has ωB97M-V's outer waters. All methods share their arrangements, which scatter by about 6 kJ/mol a solute, so small differences between members may be chance. We found too few measured constants of this sort to check it. As a rough guide, this is the check of our binding constants. Against 553 binding constants that were measured, or follow from measured constants, ωB97M-V's values with 12 outer waters were 2.5 powers of ten off on average (50% of their mean size), with a mean error of +1.8."], "members": [{"member": "q = 0", "note": "[Ge(OH)₄] + C₆H₈O₇ ⇌ [Ge(C₆H₆O₇)(OH)₂(H₂O)] + H₂O.", "ωB97M-V": 5.5, "PBE0-D3(BJ)": 4.4, "r²SCAN-D4": 5.4}, {"member": "q = −1", "note": "[Ge(OH)₅]⁻ + C₆H₈O₇ ⇌ [Ge(C₆H₅O₇)(OH)₂(H₂O)]⁻ + 2 H₂O.", "ωB97M-V": 12.0, "PBE0-D3(BJ)": 13.3, "r²SCAN-D4": 11.3}, {"member": "q = −2", "note": "[Ge(OH)₆]²⁻ + C₆H₈O₇ ⇌ [Ge(C₆H₄O₇)(OH)₂(H₂O)]²⁻ + 3 H₂O.", "ωB97M-V": 16.6, "PBE0-D3(BJ)": 18.1, "r²SCAN-D4": 14.0}], "agreement": {"margin": 0.5, "all methods": {"on_each_member's_sign": {"agree": 3, "disagree": 0}, "on_each_pair's_order": {"agree": 3, "disagree": 0}}, "PBE0-D3(BJ) against ωB97M-V": {"on_each_member's_sign": {"agree": 3, "disagree": 0}, "on_each_pair's_order": {"agree": 3, "disagree": 0}, "mean_difference": 0.567, "mean_absolute_difference_as_percent_of_the_mean_size": 11.4, "mean_absolute_difference_in_changes_between_members_as_percent_of_their_mean_size": 23.4}, "r²SCAN-D4 against ωB97M-V": {"on_each_member's_sign": {"agree": 3, "disagree": 0}, "on_each_pair's_order": {"agree": 3, "disagree": 0}, "mean_difference": -1.13, "mean_absolute_difference_as_percent_of_the_mean_size": 10.0, "mean_absolute_difference_in_changes_between_members_as_percent_of_their_mean_size": 22.5}}}, {"quantity": "log₁₀ K of exchange, with no outer waters", "methods_and_checks": ["Single points in def2-TZVPD and SMD water, with any CCSD(T) in a local approximation (DLPNO) and near its basis limit, on B3LYP-D4's structures and vibrations of the lowest forms that a learned potential proposed, at 25 °C. Each species' form was chosen by ωB97M-V, allowing for outer waters, and so needn't be its lowest without them, or in another method. We found too few measured constants of this sort to check it. As a rough guide, this is the check of our binding constants. Against 553 binding constants that were measured, or follow from measured constants, ωB97M-V's values with no outer waters were 9.3 powers of ten off on average (185% of their mean size), with a mean error of +9.3."], "members": [{"member": "q = 0", "note": "[Ge(OH)₄] + C₆H₈O₇ ⇌ [Ge(C₆H₆O₇)(OH)₂(H₂O)] + H₂O.", "ωB97M-V": 1.5, "PBE0-D3(BJ)": 0.6, "r²SCAN-D4": 1.5, "LC-ωPBE-D3(BJ)": 1.1}, {"member": "q = −1", "note": "[Ge(OH)₅]⁻ + C₆H₈O₇ ⇌ [Ge(C₆H₅O₇)(OH)₂(H₂O)]⁻ + 2 H₂O.", "ωB97M-V": 12.5, "PBE0-D3(BJ)": 13.2, "r²SCAN-D4": 13.0, "LC-ωPBE-D3(BJ)": 13.7}, {"member": "q = −2", "note": "[Ge(OH)₆]²⁻ + C₆H₈O₇ ⇌ [Ge(C₆H₄O₇)(OH)₂(H₂O)]²⁻ + 3 H₂O.", "ωB97M-V": 26.7, "PBE0-D3(BJ)": 27.9, "r²SCAN-D4": 26.6, "LC-ωPBE-D3(BJ)": 28.7}], "agreement": {"margin": 0.5, "all methods": {"on_each_member's_sign": {"agree": 3, "disagree": 0}, "on_each_pair's_order": {"agree": 3, "disagree": 0}}, "PBE0-D3(BJ) against ωB97M-V": {"on_each_member's_sign": {"agree": 3, "disagree": 0}, "on_each_pair's_order": {"agree": 3, "disagree": 0}, "mean_difference": 0.333, "mean_absolute_difference_as_percent_of_the_mean_size": 6.9, "mean_absolute_difference_in_changes_between_members_as_percent_of_their_mean_size": 8.3}, "r²SCAN-D4 against ωB97M-V": {"on_each_member's_sign": {"agree": 3, "disagree": 0}, "on_each_pair's_order": {"agree": 3, "disagree": 0}, "mean_difference": 0.133, "mean_absolute_difference_as_percent_of_the_mean_size": 1.5, "mean_absolute_difference_in_changes_between_members_as_percent_of_their_mean_size": 2.4}, "LC-ωPBE-D3(BJ) against ωB97M-V": {"on_each_member's_sign": {"agree": 3, "disagree": 0}, "on_each_pair's_order": {"agree": 3, "disagree": 0}, "mean_difference": 0.933, "mean_absolute_difference_as_percent_of_the_mean_size": 8.8, "mean_absolute_difference_in_changes_between_members_as_percent_of_their_mean_size": 9.5}}}, {"quantity": "the product's shortest bond from the centre to that ligand, in Å", "methods_and_checks": ["B3LYP-D4 in C-PCM water, with no outer waters. Each species' form was chosen by ωB97M-V, allowing for outer waters, and so needn't be its lowest without them, or in another method."], "members": [{"member": "q = 0", "note": "In [Ge(C₆H₆O₇)(OH)₂(H₂O)].", "B3LYP-D4": 1.802}, {"member": "q = −1", "note": "In [Ge(C₆H₅O₇)(OH)₂(H₂O)]⁻.", "B3LYP-D4": 1.88}, {"member": "q = −2", "note": "In [Ge(C₆H₄O₇)(OH)₂(H₂O)]²⁻.", "B3LYP-D4": 1.842}]}]}